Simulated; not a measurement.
{"formula": "YZn3P3", "space_group": "P6_3/mmc", "property": "lattice thermal conductivity", "of": {"temperature_K": 300}, "method": {"name": "harmonic phonons by finite displacements in r²SCAN", "program": "Our DFT code for the forces and phonopy 4.13 for the interpolation, with our own scripts for the force constants and sums", "known_error": "In our tests of r²SCAN, 11 of 136 crystals with a measured structure had an imaginary mode, and in 7 crystals whose lowest mode was at 20i to 73i cm⁻¹, VASP's lay within 9 cm⁻¹ of it."}, "caution": "Some of these results are doubtful; see the notes after them.", "structure": {"cell": {"a": 3.972, "c": 19.798}, "sites": [["Y", "2a", 0, 0, 0], ["Zn", "2c", "1/3", "2/3", 0.25], ["Zn", "4f", "1/3", "2/3", 0.629], ["P", "2d", "1/3", "2/3", 0.75], ["P", "4f", "1/3", "2/3", 0.0848]], "relaxed_in": "r²SCAN", "starting_structure": "a calculated one from the Materials Project"}, "values": {"conductivity_W_per_m_K": null}, "ground_state": {"method": "r²SCAN", "program": "our DFT code", "energy_above_hull_meV_per_atom": 0, "magnetic_order": "none"}, "notes_on_the_results": {"notes": ["No conductivity was calculated, since the Boltzmann equation needs every phonon to be real.", "There are imaginary modes at 2 of the 4 wavevectors that were calculated. The lowest calculated mode is 14i cm⁻¹ at Γ. It has 63% of its kinetic energy on Zn and 31% on P, and moves the atoms mostly perpendicular to c. So the crystal would probably distort at 0 K, unless zero-point motion prevents it. Heat can make such a structure stable, which harmonic phonons can't show.", "The remaining notes are on the crystal's structure and ground state.", "In r²SCAN, a gap as narrow as this crystal's is often half the real one, or less."]}, "run_times": {"this_property": ["Our DFT code, r²SCAN single point (14 atoms, 432 k-points): 28 s on 4 vCPUs (AMD EPYC).", "Our DFT code, r²SCAN single point, 29 runs: from 34 s (14 atoms, 432 k-points) to 85 s (28 atoms, 216 k-points) on 16 vCPUs, summing to 32 min.", "Our DFT code, r²SCAN DFPT permittivity and Born charges with their ground state (14 atoms, 128 k-points, 432-point k-mesh for the density and further k-points of its own for the field's response): 3.3 min on 4 vCPUs (Intel Xeon 6975P-C).", "phonopy, phonon spectrum and thermal properties from given force constants (14 atoms): 3 s on 4 vCPUs (AMD EPYC).", "phonopy, phonon density of states from given force constants (14 atoms): 2 s on 4 vCPUs (AMD EPYC).", "Together these used 8.7 vCPU-hours."]}}